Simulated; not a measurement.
{"formula": "CoP3", "space_group": "Im-3", "property": "surface energy and work function", "of": {"face": "(1 1 0)", "terminations": ["P, with 2 P at 0.31 Å beneath it as cut", "2 P, with Co2P2 at 0.83 Å beneath it as cut"]}, "method": {"name": "r²SCAN on a slab", "program": "dft", "known_error": "In our r²SCAN tests, work functions were 0.2 eV too low on average and up to 0.7 (37 faces of 16 crystals), and five elements' mean surface energies within 21% of measurement; compounds' are untested."}, "notes": ["The slab has no spin, so any moment that Co would take up at the face is left out.", "The surface stress is rough: in our test on one face of a metal, it went from 0.8 to 1.9 N/m with the mesh and the thickness.", "The slab's two sides differ, so its energy and stress are their means, and any pair of numbers is in the order of the terminations.", "The slab is bare and stoichiometric. A learned potential (PET-OMat) chose its cut and starting positions, from which r²SCAN relaxed it, with its middle held. A reconstruction may have been missed, and no other thickness was tried."], "caution": "The crystal's structure or ground state is in some doubt; see the notes after the results.", "structure": {"cell": {"a": 7.69}, "sites": [["Co", "8c", 0.25, 0.25, 0.25], ["P", "24g", 0, 0.1455, 0.3478]], "relaxed_in": "r²SCAN", "starting_structure": "a measured one from the Crystallography Open Database", "slab": {"atoms": 32, "thickness_A": 10.9, "surface_cell": {"a": 6.66, "b": 6.66, "gamma": 109.5}}}, "values": {"mean_surface_energy_J_per_m2": 1.69, "work_function_eV": [5.14, 5.24], "mean_tensile_surface_stress_averaged_over_directions_N_per_m": -0.6, "outer_atoms_move_out_from_slab_middle_A": [{"P": -0.32}, {"P": -0.09}]}, "ground_state": {"method": "r²SCAN", "program": "dft", "energy_above_hull_meV_per_atom": 0, "magnetic_order": "none"}, "notes_on_the_results": {"notes": ["The cut breaks 9.6 Co–P (2.22 Å) and 4.8 P–P (2.24 to 2.34 Å) bonds per nm², for the two new faces together.", "Another cut of this face gives 1.7 J/m², as the mean of its two sides.", "The remaining notes are on the crystal's structure and ground state.", "The ground state's bands, in r²SCAN, touch or overlap only slightly, and that functional can close a real gap."]}, "run_times": {"this_property": ["The learned potential PET-OMat, first guess at the structure, which DFT may not use (16 atoms): 10 s on 4 vCPUs (AMD EPYC).", "The learned potential PET-OMat, screening and relaxations of candidate slabs, 4 runs: from 39 s (at most 112 atoms, 1 face) to 2.4 min (at most 112 atoms, 7 faces) on 16 vCPUs, summing to 6.6 min.", "r²SCAN relaxation in a fixed cell, 5 runs (cell with vacuum): from 34 s (48 atoms, 25 k-points, 5 steps) to 3.0 min (64 atoms, 24 k-points, 9 steps) on 16 vCPUs (AMD EPYC), summing to 8.4 min.", "r²SCAN single point, 9 runs: from 29 s (16 atoms, 972 k-points) to 2.2 min (64 atoms, 45 k-points, cell with vacuum) on 16 vCPUs (AMD EPYC), summing to 12 min.", "Together these used 7.2 vCPU-hours.", "These runs were for 5 cuts of its faces together."]}}